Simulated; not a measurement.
{"formula": "Ti3Sn7O20", "space_group": "Cmmm", "property": "point defect", "of": {"defect": "Sn on Ti's site", "site": ["Ti", "2a", 0, 0, 0]}, "method": {"name": "r²SCAN supercell at one k-point, searched from several starting structures in PBEsol, corrected for its size, and set against HSE06's band edges", "program": "VASP 6.6.1, with our DFT code for the band edges and the permittivity, and pydefect 0.10.1 for the correction", "known_error": "This sort of defect wasn't checked systematically, but donors' levels deeper than 0.1 eV were 0.4 eV from measured ones on average, and anion vacancies' 0.6 eV; formation energies were 0.5 eV off for Schottky and Frenkel pairs, nearly all in halides, and a like calculation of neutral oxygen vacancies was 0.8 eV off."}, "notes": ["O₂ is taken as no richer than at 1000 K and 1 bar, and all else is at 0 K.", "An electron that might trap itself beside it wasn't sought. Only the nearest neighbours are listed, so longer bonds may be left out. In such a compound of Ti, HSE06's gap may be too wide as well as too narrow, and the levels' depths err with it. The edges' error also passes into the formation energies of charged states, and of those with a shallow or localised carrier.", "The remaining notes are on the crystal's structure and ground state.", "The gap in r²SCAN is typically 20 to 30% too narrow, by our tests."], "caution": "Some of these results are doubtful; see the notes after them.", "values": {"host_band_gap_eV": 3.7, "stable_charges": [0], "transition_levels": [], "formation_energy_with_fermi_level_at_valence_band_top_eV": {"0": -0.25}, "formation_energy_with_fermi_level_in_mid_gap_eV": -0.25, "growth_for_these_energies": {"favours_the_defect": "most", "chemical_potentials_from_elements_at_0_K_eV": {"Sn": -3.41, "Ti": -7.78}, "in_equilibrium_with": ["the phases into which the crystal would decompose, in its place", "solid SnO₂ from the Materials Project", "solid TiO₂ from the Materials Project"]}}, "structure": {"cell": {"a": 6.657, "b": 6.662, "c": 15.678}, "sites": [["Ti", "2a", 0, 0, 0], ["Ti", "4l", 0, 0.5, 0.2995], ["Sn", "2c", 0.5, 0, 0.5], ["Sn", "4k", 0, 0, 0.1993], ["Sn", "4k", 0, 0, 0.3975], ["Sn", "4l", 0, 0.5, 0.0995], ["O", "4h", 0.1942, 0, 0.5], ["O", "4i", 0, 0.2972, 0], ["O", "8n", 0, 0.3088, 0.2032], ["O", "8n", 0, 0.3092, 0.3955], ["O", "8o", 0.1912, 0, 0.0959], ["O", "8o", 0.2029, 0, 0.2987]], "relaxed_in": "r²SCAN", "starting_structure": "a calculated one from the Materials Project"}, "ground_state": {"method": "r²SCAN", "program": "our DFT code", "energy_above_hull_meV_per_atom": 30, "magnetic_order": "none"}, "notes_on_the_results": {"notes": ["Its formation energy is below zero at every Fermi level, so either the crystal takes up this defect in bulk, or a competing phase that would limit it isn't listed.", "Charges from +2 to −2 were calculated, in a supercell of 120 atoms whose images lie 9.4 Å apart. There, at one mean-value k-point, away from Γ, VASP relaxed 16 defect structures with PBEsol, and then, with r²SCAN, the best at each charge that the defect held. A relaxation stops, often at its first step in the second functional, once it is predicted to gain under 4 meV more in the first or 8 meV in the second, and that gain is counted. One that runs out of steps may have up to 50 meV left. The size correction (after Kumagai and Oba) uses a static permittivity of 20 to 23 by axis. Of two sites it is on the one that is lowest at a charge of 0, by 0.06 eV in PBEsol. Its other charges were started only there, and on another site its levels may differ.", "Aligned by the mean electrostatic potential, HSE06's valence-band top lies 0.82 eV below r²SCAN's, and its conduction-band bottom 0.52 eV above r²SCAN's, whose gap is 2.37 eV with the supercell's settings. These values leave out spin–orbit coupling, which hardly changes the ground state's gap. Unless it is said below, a deep level stays put while those edges move, so its depth changes by that edge's shift.", "At a charge of 0, it has 6 O at 2.06 Å, where Ti had 6 O at 1.97 Å. At a charge of +1 the defect has the localised hole. 75% of its orbital is on one O. The O's 3 bonds to Sn, of 2.05 Å, lengthen by 0.10 Å.", "These energies put the crystal 30 meV per atom above its competing phases of other formulas, which is within the functional's error, so it is taken as level with them, which narrows the chemical potentials' range or fixes them.", "These further numbers aren't settled. The distortion that traps the hole costs 0.98 eV, so that its light would peak at 2.62 eV.", "A hole traps itself beside it by 0.11 eV, and in the perfect crystal by 0.29 eV, so the defect hardly binds it, and the energy and levels at a charge of +1 aren't counted.", "These numbers aren't settled, and are only for information. With the Fermi level at the valence-band top, the formation energy came out at −0.35 eV at a charge of +1. A localised carrier's energy is from an orbital of the distorted cell without it, and moves with its band edge from r²SCAN to HSE06. Counted from the valence-band top, the runs put the level (+1/0) at 0.11 eV."]}, "run_times": {"this_property": ["Our DFT code, r²SCAN single point (30 atoms, 32 k-points): 15 s on 4 vCPUs (Intel Xeon 6975P-C).", "Our DFT code, HSE06 single point with band energies (30 atoms, 36 k-points, bands at 2 k-points): 78 s on 16 vCPUs (AMD EPYC 9R45).", "Our DFT code, r²SCAN single point with band energies (30 atoms, 50 k-points, bands at 4 k-points): 11 s on 4 vCPUs (AMD EPYC 9R45).", "Our DFT code, r²SCAN DFPT Γ-point phonons, permittivity and Born charges with their ground state (30 atoms, 50 k-points, further k-points of its own for the field's response): 5.3 min on 4 vCPUs (AMD EPYC 9R45).", "pydefect, finite-size charge corrections, 16 runs: 2 to 14 s each on 4 vCPUs, summing to 64 s.", "Its runs, timed or not, include those on the perfect crystal, and any on an element, but not those behind its hull of competing phases."]}}